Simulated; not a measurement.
{"formula": "RbCrI3", "space_group": "C2/c", "property": "magnetic ground state among collinear orders", "method": {"name": "r²SCAN+U+rVV10 (U = 1 eV on Cr)", "program": "dft", "known_error": "On oxides and halides with a U in our tests, it told rightly whether a magnet has a net moment or is an antiferromagnet in 158 of 184, missed measured ordered moments by 0.3 μB on average, and gave an order to 10 of 11 that really have none. Its competing phases and elements may have used any of our builds. Put on one zero, their energies agreed within 0.13 meV per atom in nine of ten, but about one magnetic run in fifty ended in another state."}, "notes": ["The moments are spins alone, and a site's is that within a sphere whose radius is about 0.4 of its atom's shortest bond.", "A label such as Cr2 counts that element's sites, in the structure's order.", "The values with spin–orbit coupling rest on a further run, with no atom moved and the spins started along c. All the others leave it out.", "A real form can lie above another if it is made at high pressure or temperature. DFT can also misrank two forms, as r²SCAN puts rutile above anatase, and hcp Co above bcc.", "In our tests on five chlorides and bromides, the gap in r²SCAN with a U was up to 1.5 eV too narrow."], "caution": "Some of these results are doubtful; see the notes after them.", "structure": {"cell": {"a": 13.615, "b": 7.961, "c": 14.181, "beta": 96.84}, "sites": [["Rb", "8f", 0.1607, 0.4783, 0.3681], ["Cr", "4a", 0, 0, 0], ["Cr", "4e", 0, 0.9689, 0.25], ["I", "8f", 0.0832, 0.2173, 0.1439], ["I", "8f", 0.088, 0.2726, 0.6474], ["I", "8f", 0.1713, 0.0138, 0.9144]], "relaxed_in": "r²SCAN+U+rVV10 (U = 1 eV on Cr)", "starting_structure": "a measured one from the Crystallography Open Database"}, "values": {"magnetic_order": "ferrimagnetic", "kind_of_order_is_decided_in_this_method": true, "net_moment_μB_per_formula_unit": 0.0, "site_moments_μB": {"Cr2": 3.72, "Cr1": -3.72, "I2": -0.04, "I3": 0.05}, "with_spin_orbit": {"sizes_of_spin_moments_μB": {"Cr": 3.73}}, "without_it_on_the_same_k_points": {"sizes_of_spin_moments_μB": {"Cr": 3.72}}, "list_of_orders": [{"order": "the ground state's order (spins opposed in all of the Cr1–Cr2 pairs at 3.58 Å, none of the Cr1–Cr1 pairs at 7.13 Å and none of the Cr2–Cr2 pairs at 7.87 Å)", "energy_meV_per_magnetic_atom": -7.2}, {"order": "spins opposed in all of the Cr1–Cr2 pairs at 3.58 Å, none of the Cr1–Cr1 pairs at 7.13 Å and half of the Cr2–Cr2 pairs at 7.87 Å", "energy_meV_per_magnetic_atom": -6.8}, {"order": "spins opposed in all of the Cr1–Cr2 pairs at 3.58 Å, none of the Cr1–Cr1 pairs at 7.13 Å and all of the Cr2–Cr2 pairs at 7.87 Å", "energy_meV_per_magnetic_atom": -5.5}, {"order": "parallel spins", "energy_meV_per_magnetic_atom": 0}]}, "ground_state": {"method": "r²SCAN+U+rVV10", "program": "dft", "energy_above_hull_meV_per_atom": 16}, "notes_on_the_results": {"notes": ["By their coarse meshes of k-points, the list's energies can be several meV off.", "The crystal's relaxation began in space group C2 with 20 atoms in the primitive cell, and ended within 0.03 Å of the higher symmetry of space group C2/c.", "The crystal lies 16 meV per atom above another structure of this formula, one from our own calculations in space group P2_1/c.", "Its opposed Cr moments are equal, as in an antiferromagnet, and it counts as ferrimagnetic only because no symmetry relates their sites. Spins are opposed in all of the Cr1–Cr2 pairs at 3.55 Å.", "This is the lowest state found from 11 collinear starts. The list's distances and energies, per Cr, are from rougher runs with fewer k-points, on the structure relaxed from parallel spins. With the two compared states relaxed and with the full k-points, this state lies 7.7 meV per Cr below parallel spins. The list leaves out further states, from −4.0 up.", "The electrons with a U may settle in several states, and this is the lowest that a search found in this cell."]}}